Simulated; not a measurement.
{"formula": "Tl9CeTe6", "space_group": "I4/m", "property": "effective masses", "method": {"name": "r²SCAN+rVV10 without spin–orbit coupling or phonons, as the bare bands' conductivity masses, averaged over each edge's carriers at 300 K", "program": "The DFT code and BoltzTraP2 26.3.1"}, "notes": ["A carrier's mass is the harmonic mean over directions.", "The distance to the next band is the least at one k-point, among the states within 0.1 eV of the edge.", "A density-of-states mass is that of one band with both spins which would hold as many carriers.", "Spin–orbit coupling on its heavy atoms can change the masses markedly.", "The moments are held in their order, which a real crystal may have lost at 300 K. Another order, even of nearly the same energy, can halve or double a heavy mass.", "Values are capped at 50 mₑ. A heavier mass is only rough, and the interpolation's noise can make it far too light.", "Coordinates of k are in the reciprocal axes of the conventional cell.", "The remaining notes are on the crystal's structure and ground state.", "r²SCAN leaves the 4f electron of trivalent Ce at the Fermi level, which can make an insulator a metal. A partly filled 4f shell has several states in r²SCAN, and a calculation can end in one that is up to 0.1 eV per atom above the lowest.", "The ground state's two gaps alone don't show whether spin–orbit coupling has inverted the bands.", "Beside the open 4f shell of trivalent Ce, Eu or Yb, the gap in r²SCAN+rVV10 usually opens at the 4f levels, and was 4 to 8 times too narrow in our tests on five oxides.", "With spin–orbit coupling a gap in r²SCAN+rVV10 is usually too narrow, unless the bands are inverted, so it needn't be nearer the real one than the gap without.", "r²SCAN+rVV10 can choose the wrong magnetic order, or give one to a crystal that really has none."], "caution": "Some of these results are doubtful; see the notes after them.", "values": {"electron_mass_mₑ": 0.22, "electron_masses_by_direction_mₑ": {"in the ab plane": 0.27, "along c": 0.16}, "electron_density_of_states_mass_mₑ": 0.33, "effective_density_of_conduction_states_at_300_K_per_cm3": 4.7e+18, "conduction_bottom_at": "near k = (0, 0, 0.4)", "distance_to_the_next_conduction_band_of_its_spin_eV": 0.29, "distance_to_the_conduction_bottom_of_the_other_spin_eV": 0.02, "hole_mass_mₑ": "over 50", "hole_masses_by_direction_mₑ": {"in the ab plane": "over 50", "along c": "over 50"}, "hole_density_of_states_mass_mₑ": 15, "effective_density_of_valence_states_at_300_K_per_cm3": 1.5e+21, "valence_top_at": "zone-boundary point k = (0.5, 0, 0.5)", "distance_to_the_next_valence_band_of_its_spin_eV": 0.03, "distance_to_the_valence_top_of_the_other_spin_eV": 0.04}, "structure": {"cell": {"a": 8.924, "c": 13.222}, "sites": [["Tl", "2a", 0, 0, 0], ["Tl", "16i", 0.1367, 0.3428, 0.16], ["Ce", "2b", 0, 0, 0.5], ["Te", "4e", 0, 0, 0.2596], ["Te", "8h", 0.1711, 0.6531, 0]], "relaxed_in": "r²SCAN+rVV10", "starting_structure": "a calculated one from the Materials Project"}, "ground_state": {"method": "r²SCAN+rVV10", "program": "dft", "energy_above_hull_meV_per_atom": 0, "magnetic_order": "ferromagnetic", "kind_of_order_is_decided_in_this_method": false}, "notes_on_the_results": {"notes": ["Holes, whose edge lies at the zone-boundary point k = (0.5, 0, 0.5): 140 mₑ in the ab plane and 220 along c, with a harmonic mean of 160. Their density-of-states mass, that of one band with both spins which would hold as many carriers as all their valleys do, is 15.1 mₑ. At the edge's own wavevector, the next band of its spin lies 0.55 eV lower. Among the states within 0.1 eV of the edge, that vertical distance falls to about 0.03 eV. The other spin's edge lies about 0.04 eV lower.", "HSE06 puts the valence top at Γ, so the holes' masses may differ from these.", "The conduction band may be cerium's 4f, which r²SCAN misplaces.", "The remaining notes are on the crystal's structure and ground state.", "The magnetic order is undecided, since the lowest states are too close to rank with confidence. The spins lie 8.9 Å or more apart and hardly couple, so they would be paramagnetic at all but the lowest temperatures."], "on_the_method": {"known_error": "We have no test on magnets or on bands as narrow as its holes', whose masses depend strongly on the functional, and whose real carriers often hop as small polarons."}}, "run_times": {"this_property": ["r²SCAN+rVV10 single point with band energies, 8 runs (16 atoms, 108 k-points, spin-polarised): from 64 s (bands at 21 k-points) to 6.0 min (bands at 320 k-points) on 16 vCPUs (AMD EPYC), summing to 24 min.", "BoltzTraP2, band interpolation and Boltzmann transport (16 atoms, 12 bands, 656 irreducible k-points): 16 s on 4 vCPUs (AMD EPYC).", "Together these used 6.4 vCPU-hours."]}}